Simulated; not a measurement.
{"formula": "GeO2", "space_group": "C222_1", "property": "relaxed structure and formation energy", "method": {"name": "r²SCAN", "program": "dft", "known_error": "On oxides and halides in our tests, it missed measured formation enthalpies by 0.07 eV per atom and volumes by 1% on average. Its competing phases and elements may have used any of our builds. Put on one zero, their energies agreed within 0.13 meV per atom in nine of ten, but about one magnetic run in fifty ended in another state."}, "notes": ["A learned potential took the relaxation's first steps, and DFT finished it. No distortion of lower symmetry was looked for, except any that an order of spins or orbitals brings, so the crystal may be unstable against one.", "The hull is built from a list of measured and predicted phases of these elements, in the same method. Most of those were relaxed by a learned potential and then loosely by DFT, which in a few left the potential's cell as it was.", "A label such as O1 counts that element's sites, in the structure's order.", "The formation energy is relative to diamond Ge and O₂ molecules.", "The gap in r²SCAN is typically 20 to 30% too narrow, by our tests."], "structure": {"cell": {"a": 5.017, "b": 9.028, "c": 8.578}, "sites": [["Ge", "8c", 0.1165, 0.1622, 0.4367], ["O", "4a", 0.7284, 0, 0], ["O", "4b", 0, 0.1375, 0.25], ["O", "8c", 0.1443, 0.1981, 0.9338]], "relaxed_in": "r²SCAN", "before_relaxation": {"source": "a calculated one from the Alexandria database", "space_group": "C222_1", "cell": {"a": 5.103, "b": 9.137, "c": 8.704}, "sites": [["Ge", "8c", 0.1095, 0.1623, 0.437], ["O", "4a", 0.737, 0, 0], ["O", "4b", 0, 0.137, 0.25], ["O", "8c", 0.1531, 0.1976, 0.9357]]}}, "values": {"formation_energy_eV_per_atom": -1.718, "energy_above_hull_meV_per_atom": 100, "cohesive_energy_eV_per_atom": 4.9, "band_gap_eV": 4.26, "gap_is_direct": false, "least_direct_gap_eV": 4.27, "density_g_per_cm3": 3.58, "volume_Å3_per_atom": 16.19, "magnetic_order": "none", "dimensions_of_bonding": 3, "is_polar": false, "nearest_neighbours_Å": {"Ge–O": 1.72}, "neighbours": {"Ge": "4 O (1 at 1.72, 2 at 1.74 and 1 at 1.75 Å) [GeO₄ tetrahedron, angles 107 to 113°]", "O1": "2 Ge at 1.74 Å (127° apart)", "O2": "2 Ge at 1.72 Å (165° apart)", "O3": "2 Ge at 1.74 and 1.75 Å (130° apart)"}, "shortest_distances_of_other_pairs_Å": {"Ge–Ge": 3.12}, "lowest_mixture_of_other_formulas": [{"formula": "Ge7O16", "space_group": "P-43m", "share_of_atoms": 0.697, "formation_energy_eV_per_atom": -1.255, "structure_is_from": "the Materials Project"}, {"formula": "Ge2O3", "space_group": "R-3", "share_of_atoms": 0.303, "formation_energy_eV_per_atom": -1.557, "structure_is_from": "OQMD"}], "energy_above_that_mixture_meV_per_atom": -371}, "measured": ["Measured on GeO2 (rutile, P42/mnm): band gap 4.68 eV (10 K, optical absorption).", "Measured on GeO2 (rutile, P42/mnm): band gap 4.68 eV.", "Measured on GeO2 (rutile, P42/mnm): cohesive energy 340.9 kcal/mol.", "Measured on GeO2 (phase not stated): cohesive energy 340.9 kcal/mol (atomization energy per formula unit).", "Measured on GeO2 (tetragonal, P42/mnm): cohesive energy 4.9919 eV per atom (0 K).", "Measured on GeO2 (amorphous): density 3600 kg/m³.", "Measured on GeO2 (tetragonal, P42/mnm): density 6.239 g/cm³ (298 K).", "Measured on GeO2 (amorphous): density 3.63 g/cm³ (290 K).", "Measured on GeO2 (amorphous): formation enthalpy -129.08 kcal/mol.", "Measured on GeO2 (phase not stated): formation enthalpy -554.8 kJ/mol (298 K).", "Measured on GeO2 (phase not stated): formation enthalpy -129.2 kcal/mol, or -1.868 eV/atom (298 K, apparently amorphous form, calorimetry).", "Measured on GeO2 (rutile, P42/mnm): optical gap 5.35 eV (direct-allowed transition).", "Measured on GeO2 (P42/mnm): volume 9.23 Å³/atom (diffraction).", "Measured on GeO2 (P42/mnm): volume 9.26 Å³/atom (diffraction).", "Measured on GeO2 (P42/mnm): volume 9.22 Å³/atom (diffraction)."], "notes_on_the_results": {"notes": ["Through its 4 O, Ge shares corners with 4 Ge (Ge–O–Ge 127 to 165°).", "The crystal lies 100 meV per atom above another structure of this formula, one from the Materials Project in space group P4_2/mnm. That structure has a formation energy of −1.818 eV per atom and 9.3 Å³ per atom, and is listed with 6 atoms in its primitive cell. On its own mesh of k-points, that structure's gap is 2.5 eV in r²SCAN.", "No moments survive from a start with parallel spins.", "The band gap is indirect, from the zone-boundary point k = (0, 1, 0) to Γ. The least direct gap lies at Γ. Here k is in the reciprocal axes of the conventional cell."]}, "run_times": {"relaxation_and_ground_state": ["The learned potential PET-MAD, first guess at the structure, which DFT may not use (12 atoms): 17 s on 4 vCPUs (Intel Xeon).", "r²SCAN single point, 2 runs (12 atoms): 16 s (48 k-points, spin-polarised) and 16 s (240 k-points) on 4 vCPUs (AMD EPYC).", "r²SCAN relaxation (12 atoms, 48 k-points, 6 steps): 16 s on 4 vCPUs (AMD EPYC).", "r²SCAN single point with band energies, 2 runs (12 atoms, 48 k-points): 6 s (bands at 10 k-points) and 22 s (bands at 83 k-points) on 4 vCPUs (AMD EPYC).", "Together these used 6.2 vCPU-minutes."]}}